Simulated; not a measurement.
{"material": "amorphous Si₈₀Na₁₅Zn₅ oxide", "family": "silicate glasses and oxynitrides", "design": {"base": "Si", "second": "Na", "second_percent": 15, "third": "Zn", "third_percent": 5, "fourth": null, "fourth_percent": 0, "nitrogen": 0}, "nominal_atomic_percent": {"Na": 5.5, "O": 63.3, "Si": 29.36, "Zn": 1.83}, "method": "One cell of this glass, which learned potentials quenched from the melt and DFT then relaxed. One cell's values scatter about the glass's. Springs kept the hot anions from pairing. So fast a quench leaves more disorder than a real glass has, and the composition may really crystallise or unmix. VASP then calculated the cells in r²SCAN+rVV10 at one k-point, without spin. A cell counts as relaxed if no force is over 0.15 eV/Å. A learned potential proposes how the ions follow a strain or a field, and directions in which it slides are pinned. That can leave one cell's modulus a fifth too high. The moduli are Voigt's averages, an upper bound. Neighbours are counted within 1.32 times the cation's usual distance to its three nearest anions, and their means are over the cations. The mean bond length averages each kind of bond's median. The formation energy is from the elements' crystals and molecules, whose runs had their own cutoff and k-meshes, with no correction. The electrons' responses are plain r²SCAN's. The spectrum is of independent electrons on a finer mesh, with the empty bands raised by HSE06's shift. Tauc's line is fitted where α is 30,000 to 200,000 per cm, and no gap is given where it ends well below the cells' lowest transitions. The index is at 633 nm, from ε∞ in a finite field, with that spectrum's dispersion.", "check_against_measurements": {"summary": "Against measurements on dense films and bulk glasses of oxides and oxynitrides, this method's mean error, and its root-mean-square error in a change, were: density 1% low and 5% (45 cases); Young's modulus 18% low and 21% (29 cases); index 1% high and 3% (34 cases); dielectric constant κ 3% low and 37% (76 cases); Tauc gap 13% low and 23% (31 cases, and 1 with no value). Over amorphous materials of all sorts, they were 1% high and 2% for 50 bond lengths, and 1% high and 13% for 53 coordination numbers. No formation energy or thermal conductivity was compared.", "properties": {"density": {"bar": "met", "least_change_taken_as_resolved": "12%"}, "Young's modulus": {"bar": "missed, with an error in a change of 21% (23% among films), against a bar of 11% and 64% for predicting no change", "least_change_taken_as_resolved": "26%"}, "refractive index": {"bar": "missed, with an error in a change of 4.1% among films, against a bar of 3.5% and 19% for predicting no change", "least_change_taken_as_resolved": "7%"}, "dielectric constant κ": {"bar": "missed, with an error in a change of 37% (45% among films), against a bar of 15% and 90% for predicting no change", "least_change_taken_as_resolved": "45%"}, "Tauc gap": {"bar": "missed, with an error in a change of 23%, against a bar of 9% and 39% for predicting no change", "least_change_taken_as_resolved": "26%"}, "mean bond length": {"bar": "missed, with an error in a change of 2.7% among films, against a bar of 2% and 22% for predicting no change", "least_change_taken_as_resolved": "4%"}, "mean coordination number": {"bar": "missed, with an error in a change of 13% (15% among films), against a bar of 10% and 69% for predicting no change", "least_change_taken_as_resolved": "17%"}}}, "atoms_in_the_cell": {"Na": 6, "O": 65, "Si": 30, "Zn": 2}, "density_g_per_cm3": 2.423, "youngs_modulus_gpa": 51.43, "mean_coordination": 4.158, "mean_bond_length_angstrom": 1.803, "formation_energy_ev_per_atom": -2.846, "bulk_modulus_gpa": 27.985, "shear_modulus_gpa": 21.542, "failures": [], "structure_from_the_learned_potential": {"cubic_cell_side_angstrom": 11.386, "positions_angstrom": {"Na": [[1.146, 4.287, 4.306], [5.707, 6.994, 1.593], [9.075, 10.041, 0.61], [0.376, 6.611, 2.405], [5.386, 0.6, 4.474], [0.108, 3.918, 7.449]], "O": [[7.701, 0.019, 4.505], [3.991, 2.099, 5.806], [1.883, 8.974, 5.568], [7.11, 5.437, 7.399], [8.443, 9.571, 2.598], [3.881, 7.881, 8.316], [3.001, 8.491, 10.655], [1.001, 10.1, 8.64], [1.374, 0.152, 4.798], [0.483, 1.127, 9.535], [5.043, 4.93, 2.075], [11.04, 7.939, 6.291], [9.568, 9.971, 5.631], [0.697, 2.677, 5.677], [4.887, 2.021, 10.028], [9.736, 2.519, 2.601], [8.865, 5.211, 5.274], [5.724, 4.146, 5.721], [1.942, 8.578, 1.705], [5.268, 2.758, 3.618], [1.466, 4.131, 10.915], [3.34, 4.409, 4.623], [5.029, 9.784, 9.634], [2.539, 5.827, 9.291], [2.501, 0.904, 7.849], [3.148, 10.01, 3.527], [6.103, 10.994, 2.636], [1.19, 6.732, 0.033], [0.447, 9.2, 11.054], [3.662, 10.934, 5.88], [7.371, 6.717, 3.736], [5.421, 7.278, 10.472], [8.817, 6.366, 10.104], [10.229, 0.936, 4.806], [1.111, 6.583, 4.45], [5.807, 2.553, 1.043], [0.685, 2.424, 1.283], [8.176, 7.856, 5.984], [6.862, 0.253, 9.542], [9.687, 3.771, 0.619], [3.212, 2.626, 0.679], [5.084, 0.755, 7.707], [0.046, 0.508, 7.022], [9.023, 3.5, 7.195], [10.603, 8.073, 9.037], [9.678, 5.969, 7.618], [4.333, 5.481, 7.466], [7.644, 9.067, 9.472], [5.704, 6.912, 5.768], [4.533, 9.233, 1.477], [3.859, 7.363, 3.093], [6.655, 10.18, 0.253], [9.547, 5.324, 2.761], [9.824, 7.523, 4.11], [6.947, 2.469, 8.317], [10.09, 1.125, 0.19], [4.483, 0.337, 0.644], [1.917, 4.619, 2.099], [10.08, 10.618, 9.819], [11.308, 5.553, 9.429], [9.375, 1.767, 9.107], [6.435, 9.121, 4.383], [7.438, 3.897, 2.443], [8.489, 0.871, 6.791], [1.924, 6.709, 6.941]], "Si": [[1.697, 8.28, 0.145], [10.33, 0.841, 9.991], [6.871, 7.695, 4.979], [9.019, 0.102, 5.447], [3.155, 6.492, 7.945], [6.585, 10.108, 9.99], [1.061, 0.299, 8.241], [0.293, 1.175, 5.518], [5.682, 5.503, 6.589], [5.836, 3.591, 2.296], [8.99, 3.919, 2.12], [8.598, 5.048, 6.866], [4.572, 1.906, 0.237], [8.898, 6.194, 3.975], [4.495, 3.403, 4.939], [7.313, 10.194, 3.446], [2.443, 10.334, 4.949], [1.883, 3.501, 0.971], [3.367, 8.742, 2.533], [9.689, 8.369, 5.533], [1.296, 5.575, 10.275], [3.753, 0.862, 6.828], [10.483, 2.394, 1.136], [1.153, 7.506, 5.714], [8.45, 2.111, 7.824], [11.213, 9.452, 9.566], [5.422, 10.56, 1.238], [5.9, 1.396, 8.935], [10.035, 6.535, 9.108], [4.374, 8.309, 9.803]], "Zn": [[3.415, 5.515, 3.045], [7.218, 7.255, 9.894]]}}, "structure_relaxed_by_dft": {"cubic_cell_side_angstrom": 11.381, "positions_angstrom": {"Na": [[1.154, 4.279, 4.308], [5.683, 6.992, 1.563], [9.031, 10.075, 0.604], [0.395, 6.546, 2.388], [5.376, 0.602, 4.468], [0.102, 3.933, 7.449]], "O": [[7.689, 0.032, 4.509], [4.0, 2.1, 5.81], [1.892, 8.96, 5.559], [7.109, 5.44, 7.397], [8.436, 9.576, 2.603], [3.877, 7.88, 8.304], [2.989, 8.496, 10.644], [1.003, 10.094, 8.646], [1.369, 0.141, 4.799], [0.484, 1.128, 9.539], [5.032, 4.925, 2.065], [11.04, 7.94, 6.285], [9.558, 9.974, 5.637], [0.705, 2.674, 5.681], [4.881, 2.026, 10.02], [9.729, 2.514, 2.611], [8.858, 5.216, 5.269], [5.729, 4.148, 5.71], [1.966, 8.542, 1.713], [5.267, 2.753, 3.613], [1.469, 4.121, 10.91], [3.335, 4.401, 4.622], [5.024, 9.789, 9.624], [2.537, 5.827, 9.285], [2.505, 0.9, 7.849], [3.152, 10.011, 3.522], [6.096, 11.0, 2.63], [1.187, 6.722, 0.033], [0.447, 9.2, 11.065], [3.665, 10.929, 5.879], [7.366, 6.727, 3.729], [5.406, 7.284, 10.472], [8.811, 6.362, 10.103], [10.223, 0.939, 4.805], [1.116, 6.57, 4.439], [5.808, 2.543, 1.04], [0.682, 2.415, 1.282], [8.169, 7.862, 5.98], [6.867, 0.259, 9.546], [9.683, 3.768, 0.621], [3.211, 2.616, 0.694], [5.095, 0.749, 7.704], [0.046, 0.504, 7.024], [9.025, 3.505, 7.188], [10.612, 8.064, 9.038], [9.676, 5.98, 7.609], [4.334, 5.476, 7.464], [7.642, 9.056, 9.451], [5.701, 6.908, 5.761], [4.542, 9.218, 1.478], [3.888, 7.36, 3.121], [6.656, 10.166, 0.247], [9.547, 5.324, 2.759], [9.821, 7.53, 4.106], [6.944, 2.481, 8.318], [10.072, 1.119, 0.196], [4.482, 0.329, 0.63], [1.912, 4.614, 2.102], [10.07, 10.613, 9.815], [11.301, 5.541, 9.421], [9.373, 1.779, 9.112], [6.42, 9.131, 4.384], [7.434, 3.901, 2.44], [8.49, 0.878, 6.8], [1.919, 6.702, 6.935]], "Si": [[1.695, 8.272, 0.15], [10.324, 0.841, 9.991], [6.862, 7.703, 4.975], [9.01, 0.112, 5.452], [3.152, 6.488, 7.937], [6.586, 10.102, 9.974], [1.063, 0.298, 8.244], [0.292, 1.171, 5.52], [5.683, 5.501, 6.585], [5.833, 3.587, 2.289], [8.987, 3.917, 2.125], [8.598, 5.051, 6.863], [4.568, 1.902, 0.234], [8.896, 6.2, 3.969], [4.497, 3.4, 4.934], [7.301, 10.202, 3.448], [2.448, 10.325, 4.947], [1.88, 3.492, 0.973], [3.382, 8.732, 2.544], [9.686, 8.374, 5.53], [1.295, 5.565, 10.266], [3.76, 0.861, 6.832], [10.473, 2.386, 1.142], [1.155, 7.497, 5.705], [8.449, 2.122, 7.827], [11.208, 9.447, 9.573], [5.423, 10.551, 1.231], [5.904, 1.4, 8.933], [10.031, 6.532, 9.106], [4.362, 8.315, 9.793]], "Zn": [[3.41, 5.521, 3.051], [7.203, 7.241, 9.878]]}}, "run_times": ["melt and quench on the learned potential PET-MAD-S 1.6 (with VASP's single points, to correct its pressure), 6 runs (97 to 103 atoms): 7,587 to 8,446 s each on 4 vCPUs (AMD EPYC).", "r²SCAN+rVV10 relaxation in VASP, 6 runs (97 to 103 atoms): 461 to 1,259 s each on 16 vCPUs (AMD EPYC, Intel Xeon).", "r²SCAN response to a field in VASP, 4 runs (97 to 103 atoms): 1,362 to 1,969 s each on 16 vCPUs (AMD EPYC, Intel Xeon).", "r²SCAN+rVV10 force constants in VASP, 4 runs (97 to 103 atoms): 1,179 to 1,460 s each on 16 vCPUs (AMD EPYC, Intel Xeon).", "r²SCAN+rVV10 elastic constants in VASP, 6 runs (97 to 103 atoms): 1,541 to 2,116 s each on 16 vCPUs (AMD EPYC, Intel Xeon).", "HSE06 levels in VASP, 4 runs (97 to 103 atoms): 175 to 893 s each on 16 vCPUs (AMD EPYC, Intel Xeon).", "r²SCAN optical spectrum in VASP, 4 runs (97 to 103 atoms): 430 to 889 s each on 16 vCPUs (AMD EPYC, Intel Xeon).", "r²SCAN response to a field in VASP (again, by damped steps, as the Born charges had missed their sum rule), 2 runs (97 to 100 atoms): 1,471 to 1,617 s each on 16 vCPUs (AMD EPYC, Intel Xeon)."]}